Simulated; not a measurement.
{"formula": "K(IF5)2(HF2)", "space_group": "I4/mcm", "property": "phonon spectrum", "method": {"name": "harmonic phonons by finite displacements in r²SCAN", "program": "Our DFT code for the forces and phonopy 4.13 for the interpolation, with our own scripts for the force constants and sums", "known_error": "In our tests of r²SCAN, 11 of 136 crystals with a measured structure had an imaginary mode, and in 7 crystals whose lowest mode was at 20i to 73i cm⁻¹, VASP's lay within 9 cm⁻¹ of it."}, "notes": ["The force constants are from frozen waves at 4 distinct wavevectors, on a superlattice that is at least 17 Å across.", "The LO–TO splitting is from Born charges and ε∞ found by perturbation theory in our DFT code with r²SCAN.", "The optical frequencies at Γ are without the shift of the longitudinal modes.", "The zone's boundary is listed only where a wave doubles the cell.", "The dispersion's lines are in the reciprocal axes of the conventional cell, and run from Γ up to the wave that doubles the primitive cell. A point with * is interpolated, which is least sure for the lowest branches, and can make a real mode imaginary. At ζ = 0 the longitudinal modes have their shift for that direction. Only the lowest and the highest modes are listed, and … stands for the rest.", "A negative frequency is an imaginary one.", "Wavevectors q are in the reciprocal axes of the conventional cell.", "The values leave out spin–orbit coupling.", "The remaining notes are on the crystal's structure and ground state.", "The gap of a halide in r²SCAN is typically 25 to 35% too narrow, by our tests.", "With spin–orbit coupling a gap in r²SCAN is usually too narrow, so it needn't be nearer the real one than the gap without."], "caution": "Some of these results are doubtful; see the notes after them.", "structure": {"cell": {"a": 9.812, "c": 10.586}, "sites": [["K", "4a", 0, 0, 0.25], ["H", "4b", 0, 0.5, 0.25], ["I", "8h", 0.157, 0.657, 0], ["F", "8g", 0, 0.5, 0.1422], ["F", "8h", 0.2907, 0.7907, 0], ["F", "32m", 0.0834, 0.2215, 0.3749]], "relaxed_in": "r²SCAN", "starting_structure": "a measured one from the Crystallography Open Database"}, "values": {"has_imaginary_modes": true, "most_imaginary_frequency_cm-1": -65, "most_imaginary_at": "q = (0, 0, 1)", "highest_frequency_cm-1": 1465, "optical_frequencies_at_gamma_cm-1": [-61, 15, 15, 29, 29, 34, 36, 44, 45, 45, 50, 50, 53, 53, 56, 76, 77, 77, 80, 81, 88, 89, 100, 100, 115, 117, 118, 118, 130, 130, 141, 156, 156, 157, 157, 175, 175, 176, 178, 178, 185, 186, 186, 187, 187, 216, 218, 221, 221, 243, 244, 244, 247, 295, 295, 296, 297, 353, 354, 358, 358, 362, 365, 365, 366, 525, 531, 533, 533, 536, 546, 548, 548, 555, 555, 558, 558, 564, 571, 571, 572, 623, 633, 638, 638, 643, 654, 1130, 1187, 1187, 1189, 1189, 1351], "highest_longitudinal_frequency_at_gamma_cm-1": 1414, "frequencies_at_zone_boundary_cm-1": {"q = (0, 0, 1)": [-65, 24, 24, 24, 26, 26, 28, 37, 37, 37, 38, 44, 47, 47, 50, 58, 59, 59, 79, 79, 83, 87, 90, 96, 99, 100, 100, 118, 122, 123, 123, 138, 138, 149, 149, 153, 156, 156, 175, 175, 177, 177, 177, 178, 179, 183, 194, 194, 213, 220, 222, 222, 241, 244, 251, 251, 290, 296, 296, 316, 354, 354, 357, 358, 362, 364, 364, 367, 523, 531, 531, 531, 535, 535, 544, 544, 546, 546, 555, 560, 564, 564, 620, 621, 627, 638, 638, 643, 651, 667, 1128, 1187, 1187, 1189, 1189, 1465], "q = (1/2, 1/2, 0)": [-63, 14, 26, 27, 28, 30, 30, 32, 37, 38, 38, 45, 47, 47, 50, 51, 54, 64, 76, 76, 77, 84, 85, 86, 92, 100, 101, 115, 119, 125, 129, 131, 137, 140, 155, 156, 156, 157, 174, 176, 177, 178, 178, 178, 178, 190, 191, 194, 215, 218, 221, 221, 241, 244, 248, 250, 295, 296, 297, 312, 354, 354, 358, 358, 363, 364, 365, 367, 522, 532, 533, 534, 535, 538, 543, 547, 555, 560, 562, 564, 565, 573, 586, 599, 625, 638, 642, 644, 644, 662, 1130, 1187, 1187, 1189, 1191, 1395], "q = (1/2, 0, 1/2)": [19, 19, 24, 24, 24, 24, 32, 32, 35, 35, 45, 45, 47, 47, 53, 53, 66, 66, 73, 73, 78, 78, 87, 87, 102, 102, 105, 105, 119, 119, 130, 130, 143, 143, 144, 144, 160, 160, 176, 176, 178, 178, 179, 179, 186, 186, 196, 196, 217, 217, 221, 221, 244, 244, 247, 247, 294, 294, 300, 300, 356, 356, 357, 357, 363, 363, 366, 366, 532, 532, 535, 535, 537, 537, 548, 548, 555, 555, 560, 560, 565, 565, 600, 600, 634, 634, 640, 640, 647, 647, 1187, 1187, 1189, 1189, 1308, 1308]}, "dispersion_cm-1": {"(ζ, 0, 0)": {"ζ = 0": [-61, 0, 0, 0, 15, 15, 29, 29, 34, 36, 44, 45, 47, 50, 50, 53, 53, 56, 76, "…", 1130, 1187, 1189, 1189, 1191, 1351], "ζ = 1/2*": [-64, 16, 17, 19, 21, 27, 33, 34, 37, 37, 40, 46, 46, 48, 50, "…", 1130, 1188, 1188, 1188, 1190, 1401], "ζ = 1": [-65, 24, 24, 24, 26, 26, 28, 37, 37, 37, 38, 44, 47, 47, 50, 58, 59, 59, 79, 79, 83, 87, "…", 667, 1128, 1187, 1187, 1189, 1189, 1465]}, "(ζ, ζ, 0)": {"ζ = 0": [-61, 0, 0, 0, 15, 15, 29, 29, 34, 36, 44, 45, 47, 50, 50, 53, 53, 56, 76, "…", 1130, 1187, 1189, 1189, 1191, 1351], "ζ = 1/4*": [-62, 8, 14, 19, 21, 28, 29, 30, 32, 37, 45, 45, 46, 48, 48, "…", 1187, 1188, 1189, 1191, 1373], "ζ = 3/8*": [-63, 12, 22, 24, 26, 28, 31, 33, 35, 37, 41, 45, 46, 47, 50, "…", 1187, 1188, 1189, 1191, 1388], "ζ = 1/2": [-63, 14, 26, 27, 28, 30, 30, 32, 37, 38, 38, 45, 47, 47, 50, "…", 1187, 1187, 1189, 1191, 1395]}, "(0, 0, ζ)": {"ζ = 0": [0, 0, 0, 15, 15, 29, 29, 34, 36, 44, 45, 45, 48, 50, 50, 53, 53, 56, 76, 77, 77, 80, "…", 654, 1187, 1187, 1189, 1189, 1351, 1414], "ζ = 1/2*": [21, 21, 22, 23, 23, 27, 32, 32, 36, 37, 43, 43, 45, 52, 53, 53, 62, 64, 71, 78, "…", 654, 1187, 1187, 1190, 1190, 1254, 1439], "ζ = 1": [-65, 24, 24, 24, 26, 26, 28, 37, 37, 37, 38, 44, 47, 47, 50, 58, 59, 59, 79, 79, 83, 87, "…", 667, 1128, 1187, 1187, 1189, 1189, 1465]}}, "density_of_states": {"bin_width_cm-1": 100, "percent_of_modes": [25, 24, 12, 9, 0, 16, 7, 0, 0, 0, 0, 5, 0, 1, 0], "percent_imaginary": 0.8}, "mean_frequency_cm-1": null, "zero_point_energy_meV_per_atom": null, "vibrational_entropy_J_per_K_mol_atoms": null, "isochoric_heat_capacity_J_per_K_mol_atoms": null}, "ground_state": {"method": "r²SCAN", "program": "our DFT code", "energy_above_hull_meV_per_atom": 0, "magnetic_order": "none"}, "notes_on_the_results": {"notes": ["There are imaginary modes at 3 of the 4 wavevectors that were calculated. The lowest calculated mode is 65i cm⁻¹ at the zone-boundary point q = (0, 0, 1). It has 97% of its kinetic energy on F, and moves the atoms mostly along c. F moves furthest. So the crystal would distort at 0 K, unless zero-point motion prevents it. Heat can make such a structure stable, which harmonic phonons can't show.", "The sums over the modes don't count as values, since they need every mode to be real. With every imaginary mode, which is 0.8% of all, taken as a real one of the same size, the sums over the zone give a mean frequency of 321 cm⁻¹, a zero-point energy of 59.6 meV per atom, and at 298 K an entropy of 29.8 and a heat capacity of 19.8 J/(K·mol of atoms). The lowest gap in the spectrum runs from 161 to 174 cm⁻¹."]}, "run_times": {"this_property": ["Our DFT code, r²SCAN single point (32 atoms, 32 k-points): 23 s on 4 vCPUs (AMD EPYC).", "Our DFT code, r²SCAN single point, 62 runs: from 9 s (32 atoms, 32 k-points) to 44 s (64 atoms, 16 k-points) on 16 vCPUs, summing to 25 min.", "Our DFT code, r²SCAN DFPT permittivity and Born charges with their ground state (32 atoms, 3×3×3 k-mesh, further k-points of its own for the field's response): 19 s on 16 vCPUs (AMD EPYC).", "phonopy, phonon spectrum and thermal properties from given force constants (32 atoms): 6 s on 4 vCPUs (AMD EPYC).", "phonopy, phonon density of states from given force constants (32 atoms): 3 s on 4 vCPUs (AMD EPYC).", "phonopy, phonon dispersion from given force constants (32 atoms): 2 s on 4 vCPUs (AMD EPYC).", "Together these used 6.8 vCPU-hours."]}}